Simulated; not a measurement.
{"formula": "Ag3SeF", "space_group": "P2_1/c", "property": "orbital make-up of the electronic states", "method": {"name": "r²SCAN, with Löwdin's projections of the states", "program": "our DFT code", "known_error": "In our tests on 61 crystals, our DFT code and VASP agreed within 0.05 eV on a centre and 1 point on a share nine times in ten, but another choice of orbitals often changes a share by 10 to 60% of itself, and typically moves a centre by 0.1 eV, or by 0.3 for an early metal's d and 0.7 for a metal's p."}, "notes": ["Our DFT code projects the states on free atoms' orbitals, made orthogonal by Löwdin's method, and our own script averages over energy, so counts and shares are approximate.", "A shell's centre is the mean energy of the middle 80% of its filled states, over all its element's atoms, and its marks are the means around their 10% and 90% points. Its count includes its share of the bonds, so a formally empty shell has one too.", "What a shell has below the lowest energy that is counted, as in the 2s bands of N, O and F, is left out, so its count can be short.", "Energies are from the valence-band top, and states are counted down to −12 eV. A shell may have gaps between its marks, so its centre is a mean and needn't be a level. Weight in a distant band can pull a mark far out, and the centre too.", "The shares of the highest filled and the lowest empty state are means over any states that are degenerate with them. Those within 0.3 eV can differ, since a flatter band nearby can outweigh that state.", "These states are calculated without spin–orbit coupling, which would split Se 4p.", "The remaining notes are on the crystal's structure and ground state.", "r²SCAN puts Cu's and Ag's filled d levels too high, so such a compound's gap is typically 0.6 to 1.1 eV too narrow, and can close."], "caution": "Some of these results are doubtful; see the notes after them.", "values": {"filled_shells": {"Ag 4d": {"electrons_per_atom": 9.8, "centre_eV": -3.67, "lower_mark_eV": -5.2, "upper_mark_eV": -2.2}, "Se 4p": {"electrons_per_atom": 4.7, "centre_eV": -3.02, "lower_mark_eV": -5.6, "upper_mark_eV": -0.7}, "F 2p": {"electrons_per_atom": 5.7, "centre_eV": -4.28, "lower_mark_eV": -5.8, "upper_mark_eV": -2.0}}, "shares_within_0.3_eV_of_the_valence_band_top_percent": {"Se 4p": 54, "Ag 4d": 34, "F 2p": 4, "the rest": 7}, "shares_within_0.3_eV_of_the_conduction_band_bottom_percent": {"Se 4p": 23, "Ag 4d": 15, "F 2p": 3, "the rest": 60}, "shares_of_the_highest_filled_state_percent": {"Se 4p": 60, "Ag 4d": 33, "F 2p": 4, "the rest": 3}, "shares_of_the_lowest_empty_state_percent": {"Se 4p": 20, "Ag 4d": 18, "F 2p": 1, "the rest": 61}}, "structure": {"cell": {"a": 6.866, "b": 5.444, "c": 11.288, "beta": 114.41}, "sites": [["Ag", "4e", 0.0663, 0.0573, 0.2485], ["Ag", "4e", 0.1416, 0.2074, 0.9926], ["Ag", "4e", 0.3929, 0.0148, 0.8593], ["Se", "4e", 0.215, 0.7041, 0.96], ["F", "4e", 0.3778, 0.1918, 0.2144]], "relaxed_in": "r²SCAN", "starting_structure": "a calculated one from the Open Quantum Materials Database"}, "ground_state": {"method": "r²SCAN", "program": "our DFT code", "energy_above_hull_meV_per_atom": 0, "magnetic_order": "none"}, "notes_on_the_results": {"notes": ["The rest of the states lies in shells that aren't named, such as most elements' outer s, or in no orbital, as between the atoms. At the conduction-band bottom it is so large that the named shells are a poor description. Most metals' empty p shells aren't projected on, so their neighbours' counts and shares take in part of that weight."]}, "run_times": {"this_property": ["Our DFT code, r²SCAN single point with density of states (20 atoms, 90 k-points, 540-point k-mesh for the density of states): 79 s on 16 vCPUs (AMD EPYC)."]}}